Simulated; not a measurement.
{"formula": "Y2RhIr3", "space_group": "R-3m", "property": "orbital make-up of the electronic states", "method": {"name": "r²SCAN, with Löwdin's projections of the states", "program": "our DFT code", "known_error": "In our tests on 61 crystals, our DFT code and VASP agreed within 0.05 eV on a centre and 1 point on a share nine times in ten, but another choice of orbitals often changes a share by 10 to 60% of itself, and typically moves a centre by 0.1 eV, or by 0.3 for an early metal's d and 0.7 for a metal's p."}, "notes": ["Our DFT code projects the states on free atoms' orbitals, made orthogonal by Löwdin's method, and our own script averages over energy, so counts and shares are approximate.", "A shell's centre is the mean energy of the middle 80% of its filled states, over all its element's atoms, and its marks are the means around their 10% and 90% points. Its count includes its share of the bonds, so a formally empty shell has one too.", "Energies are from the Fermi level, and states are counted down to −12 eV, or −17 for Y 4d. A shell may have gaps between its marks, so its centre is a mean and needn't be a level. Weight in a distant band can pull a mark far out, and the centre too.", "Densities of states are of both spins, and are converged to about 5%, except beside narrow peaks and in dips. Those at the Fermi level are averaged over about 0.1 eV, so beside a steep edge they take in its tail.", "The rest of the states lies in shells that aren't named, such as most elements' outer s, or in no orbital, as between the atoms. Most metals' empty p shells aren't projected on, so their neighbours' counts and shares take in part of that weight.", "The d shell of Y is wide enough to take in part of the neighbours' states, so its weight in the filled states and at the Fermi level can be too high.", "These states are calculated without spin–orbit coupling, which would split Ir 5d."], "values": {"filled_shells": {"Y 4d": {"electrons_per_atom": 2.1, "centre_eV": -2.89, "lower_mark_eV": -5.3, "upper_mark_eV": -0.8}, "Rh 4d": {"electrons_per_atom": 8.3, "centre_eV": -2.75, "lower_mark_eV": -5.0, "upper_mark_eV": -0.8}, "Ir 5d": {"electrons_per_atom": 8.0, "centre_eV": -3.0, "lower_mark_eV": -5.1, "upper_mark_eV": -0.7}}, "states_at_the_fermi_level_per_eV_per_atom": 0.52, "mean_states_per_eV_per_atom_in_ranges_from_the_fermi_level": {"−1.5 to 0 eV": 1.06, "−0.3 to 0 eV": 0.86, "0 to 0.3 eV": 0.45, "0 to 1.5 eV": 0.65}, "shares_at_the_fermi_level_percent": {"Ir 5d": 54, "Y 4d": 25, "Rh 4d": 12, "the rest": 9}, "states_at_the_fermi_level_per_eV_per_atom_of_its_element": {"Y 4d": 0.39, "Rh 4d": 0.38, "Ir 5d": 0.56}}, "structure": {"cell": {"a": 5.324, "c": 13.03}, "sites": [["Y", "6c", 0, 0, 0.3756], ["Rh", "3a", 0, 0, 0], ["Ir", "9d", 0.5, 0, 0.5]], "relaxed_in": "r²SCAN", "starting_structure": "a calculated one from the Alexandria database"}, "ground_state": {"method": "r²SCAN", "program": "our DFT code", "energy_above_hull_meV_per_atom": 0, "magnetic_order": "none"}, "notes_on_the_results": {"notes": ["Within 1.5 eV of the Fermi level the density of states, per eV and atom and averaged over about 0.1 eV, is highest (1.61) at −1.05 eV. Within 1.5 eV of the Fermi level it is lowest (0.25) at the upper end of that range."]}, "run_times": {"this_property": ["Our DFT code, r²SCAN single point with density of states (6 atoms, 8×8×8 k-mesh, 15×15×15 k-mesh for the density of states): 15 s on 16 vCPUs (AMD EPYC)."]}}